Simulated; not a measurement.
{"material": "amorphous Ti₇₉Al₂₁ oxide", "nominal_atomic_percent": {"Al": 7.25, "O": 65.46, "Ti": 27.29}, "how_its_cells_were_made": "The learned potential PET-MAD-S 1.6 cooled 6 melts of about 100 atoms (starting temperature 2900 to 3300 K) at 63 to 73 K/ps, with its pressure corrected to DFT's, to 45% of their starting temperature, and then to 300 K in a few ps. VASP, in r²SCAN+rVV10 without spin, then relaxed each glass's atoms and volume at 0 K. Springs kept the hot anions from pairing. So fast a quench leaves more disorder than a real glass has, and the composition may really crystallise or unmix.", "cell": "Number 3 of 6. One cell's values scatter about the glass's.", "atoms_in_the_cell": {"Al": 8, "O": 66, "Ti": 27}, "structure": {"method": "A learned potential's quench, last relaxed in r²SCAN+rVV10 by our DFT code.", "cubic_cell_side_angstrom": 10.415, "positions_angstrom": {"Al": [[4.56, 2.5, 5.28], [8.63, 9.13, 8.61], [2.97, 0.3, 3.73], [7.46, 0.22, 0.23], [7.89, 2.04, 4.97], [4.41, 0.58, 9.15], [3.58, 4.92, 1.34], [5.11, 5.91, 3.96]], "O": [[6.76, 5.28, 3.95], [4.04, 3.24, 6.82], [7.13, 0.3, 4.84], [1.85, 3.63, 8.89], [7.44, 7.44, 2.15], [9.74, 9.79, 3.33], [3.11, 9.98, 8.31], [6.53, 10.28, 1.86], [9.39, 0.97, 5.44], [2.14, 8.23, 10.15], [4.26, 5.86, 5.47], [6.9, 6.03, 10.23], [8.17, 2.49, 3.14], [0.05, 9.06, 8.54], [5.86, 0.82, 10.14], [9.7, 6.0, 3.64], [10.23, 8.95, 0.74], [4.1, 5.04, 10.09], [5.78, 3.44, 8.96], [1.49, 1.58, 4.35], [7.81, 8.28, 4.56], [2.3, 6.12, 1.14], [2.88, 7.97, 6.65], [4.75, 4.95, 2.57], [7.98, 9.27, 6.98], [4.35, 7.51, 8.81], [5.13, 0.54, 7.5], [7.36, 1.86, 6.81], [5.34, 7.61, 3.86], [4.58, 7.82, 1.23], [3.5, 2.1, 9.49], [7.95, 2.58, 10.26], [1.14, 6.13, 9.11], [8.89, 0.84, 1.17], [1.06, 0.86, 10.08], [2.64, 3.44, 1.3], [4.07, 0.82, 5.19], [7.84, 4.29, 1.54], [3.52, 1.67, 2.7], [3.74, 10.36, 0.36], [10.41, 8.49, 5.67], [3.33, 3.58, 4.48], [1.21, 4.53, 3.15], [5.71, 2.69, 1.59], [9.89, 6.51, 0.84], [8.18, 4.39, 8.63], [5.25, 8.77, 6.34], [6.38, 6.38, 7.34], [9.31, 3.4, 5.26], [1.88, 10.01, 2.31], [3.35, 5.47, 7.76], [9.95, 2.61, 7.86], [1.22, 3.71, 6.13], [10.01, 5.34, 7.3], [1.5, 5.99, 5.49], [1.59, 7.45, 3.3], [4.29, 9.79, 2.75], [10.35, 3.63, 0.05], [0.54, 2.07, 1.9], [8.47, 6.02, 5.76], [1.27, 0.83, 7.0], [6.16, 2.8, 4.58], [7.63, 8.89, 10.16], [2.51, 9.48, 4.9], [8.9, 7.25, 8.85], [8.38, 0.48, 8.99]], "Ti": [[6.96, 4.19, 10.15], [0.08, 10.37, 1.81], [9.09, 2.66, 1.44], [3.09, 8.97, 1.28], [8.14, 6.0, 7.62], [8.08, 7.2, 0.47], [8.26, 2.22, 8.33], [10.14, 5.01, 5.42], [4.02, 3.66, 8.63], [2.09, 2.88, 3.12], [5.74, 8.53, 2.43], [6.61, 3.63, 2.86], [1.34, 10.36, 8.54], [8.03, 6.64, 3.96], [0.82, 6.15, 2.36], [4.67, 7.03, 7.07], [1.61, 2.58, 0.06], [0.43, 2.0, 5.86], [5.02, 0.92, 1.54], [2.82, 4.71, 5.99], [0.35, 7.64, 9.88], [1.61, 7.88, 5.19], [3.02, 6.49, 9.47], [3.68, 9.77, 6.46], [0.19, 4.29, 8.7], [6.56, 10.29, 6.47], [9.05, 9.55, 4.98]]}}, "density": {"method": "The volume that VASP's r²SCAN+rVV10 gave after the learned potential's quench.", "known_error": "It was 4% from the measured density (root mean square) in 45 oxide glasses and dense films.", "g_per_cm3": 3.77}, "thermal_conductivity": {"method": "Calculated by the harmonic theory of Allen and Feldman, in r²SCAN+rVV10 without spin, by our plane-wave PAW DFT code. That relaxed the cell's atoms again at its volume, to 0.003 eV/Å, and found its force constants by perturbation theory, at 500 eV and Γ. They were interpolated to 4×4×4 wavevectors, with the long-ranged forces of the Born charges. A mode's diffusivity sums its couplings to the others by the heat flux, and we gave that sum's delta function a Gaussian's standard deviation of 1.3 meV, which is four spacings of the lower half of the modes. The modes have Bose–Einstein statistics, and the structure is frozen at every temperature. Anharmonicity, the long free paths of sound waves, any electrons' heat and a film's interfaces are left out.", "known_error": "It usually reads low, and it failed its check on films. For about 55 bulk oxide glasses at room temperature, it gave a median 0.8 of the measured value, and 0.65 to 1.1 for eight in ten. About a quarter of those were measured as diffusivities, which we multiplied by our own heat capacities. For 19 oxide and nitride films the median was 0.8 too, but that range was 0.5 to 1.6, and it predicted the changes between one laboratory's films no better than assuming none. In–Zn and In–Ga–Zn oxides read 0.45 to 0.75, and no oxide of Hf or Zr could be checked. Other temperatures are nearly unchecked, and the cold values can be much lower still, as Si₃N₄'s was at 100 K.", "cautions": ["Some of these results are doubtful; see the notes after them."], "at_300_k_w_per_m_k": 1.31, "along_x_y_and_z_at_300_k_w_per_m_k": [1.3, 1.29, 1.34], "by_temperature_w_per_m_k": {"100 K": 0.572, "150 K": 0.852, "200 K": 1.06, "250 K": 1.21, "300 K": 1.31, "400 K": 1.45, "500 K": 1.52, "600 K": 1.57}, "notes_on_the_results": {"cautions": ["In this cell, some interpolated modes away from Γ are imaginary, and are left out."]}}, "dielectric_response": {"method": "Perturbation theory in r²SCAN+rVV10 by our DFT code, on a shifted 2×2×2 mesh, with the ions' part from the harmonic modes at Γ. One soft mode can dominate that part in a cell.", "known_error": "These weren't themselves checked against measurements. In 356 oxide cells both constants were a median 2% above those of a method in VASP, whose static constant erred by about 25% against measured oxides. That one was 1.6 to 1.8 times too high for five of nine films with much La or Zr, and only 0.4 to 0.6 of the four highest measured constants, those of Nb₂O₅, SrTa₂O₆, LaLuO₃ and a bismuth borate.", "electronic_dielectric_constant": 4.97, "static_dielectric_constant": 24.3, "mean_born_charges_e": {"Al": 3.28, "O": -2.47, "Ti": 5.06}}, "run_times": ["r²SCAN+rVV10 relaxation, perturbation theory with a field and Allen–Feldman sums in our DFT code (101 atoms): 536 s on 16 vCPUs (AMD EPYC)."]}